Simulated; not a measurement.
{"formula": "Pt3GaB", "space_group": "P2_1/m", "property": "orbital make-up of the electronic states", "method": {"name": "r²SCAN, with Löwdin's projections of the states", "program": "our DFT code", "known_error": "In our tests on 61 crystals, our DFT code and VASP agreed within 0.05 eV on a centre and 1 point on a share nine times in ten, but another choice of orbitals often changes a share by 10 to 60% of itself, and typically moves a centre by 0.1 eV, or by 0.3 for an early metal's d and 0.7 for a metal's p."}, "notes": ["Our DFT code projects the states on free atoms' orbitals, made orthogonal by Löwdin's method, and our own script averages over energy, so counts and shares are approximate.", "A shell's centre is the mean energy of the middle 80% of its filled states, over all its element's atoms, and its marks are the means around their 10% and 90% points. Its count includes its share of the bonds, so a formally empty shell has one too.", "Energies are from the Fermi level, and states are counted down to −12 eV, or −17 for Ga 4s, Ga 4p and B 2p. A shell may have gaps between its marks, so its centre is a mean and needn't be a level. Weight in a distant band can pull a mark far out, and the centre too.", "Densities of states are of both spins, and are converged to about 5%, except beside narrow peaks and in dips. Those at the Fermi level are averaged over about 0.1 eV, so beside a steep edge they take in its tail.", "The rest of the states lies in shells that aren't named, such as most elements' outer s, or in no orbital, as between the atoms. Most metals' empty p shells aren't projected on, so their neighbours' counts and shares take in part of that weight.", "These states are calculated without spin–orbit coupling, which would split Pt 5d."], "caution": "The crystal's structure or ground state is in some doubt; see the notes after the results.", "structure": {"cell": {"a": 6.546, "b": 3.362, "c": 7.115, "beta": 115.67}, "sites": [["Pt", "2e", 0.0034, 0.25, 0.3201], ["Pt", "2e", 0.3221, 0.25, 0.9787], ["Pt", "2e", 0.6219, 0.25, 0.4101], ["Ga", "2e", 0.7584, 0.25, 0.8044], ["B", "2e", 0.2168, 0.25, 0.6547]], "relaxed_in": "r²SCAN", "starting_structure": "a calculated one from the Alexandria database"}, "values": {"filled_shells": {"Pt 5d": {"electrons_per_atom": 8.9, "centre_eV": -3.82, "lower_mark_eV": -6.6, "upper_mark_eV": -1.6}, "Ga 4s": {"electrons_per_atom": 1.2, "centre_eV": -7.27, "lower_mark_eV": -9.3, "upper_mark_eV": -2.2}, "Ga 4p": {"electrons_per_atom": 2.1, "centre_eV": -4.24, "lower_mark_eV": -8.1, "upper_mark_eV": -1.0}, "B 2p": {"electrons_per_atom": 2.4, "centre_eV": -5.61, "lower_mark_eV": -8.0, "upper_mark_eV": -1.5}}, "states_at_the_fermi_level_per_eV_per_atom": 0.23, "mean_states_per_eV_per_atom_in_ranges_from_the_fermi_level": {"−1.5 to 0 eV": 0.43, "−0.3 to 0 eV": 0.25, "0 to 0.3 eV": 0.2, "0 to 1.5 eV": 0.26}, "shares_at_the_fermi_level_percent": {"Pt 5d": 47, "Ga 4p": 16, "B 2p": 14, "Ga 4s": 5, "the rest": 18}, "states_at_the_fermi_level_per_eV_per_atom_of_its_element": {"Pt 5d": 0.18, "Ga 4s": 0.057, "Ga 4p": 0.19, "B 2p": 0.16}}, "ground_state": {"method": "r²SCAN", "program": "our DFT code", "energy_above_hull_meV_per_atom": 97, "magnetic_order": "none"}, "notes_on_the_results": {"notes": ["Within 1.5 eV of the Fermi level the density of states, per eV and atom and averaged over about 0.1 eV, is highest (0.80) at the lower end of that range. Within 1.5 eV of the Fermi level it is lowest (0.20) at +0.15 eV.", "The remaining notes are on the crystal's structure and ground state.", "Started from a learned potential's guess instead, DFT relaxes the crystal into another form, with space group P2_1/m and 13.80 Å³ per atom, which is 19 meV per atom lower.", "Another structure of this formula, one from Alexandria in space group R32, lies 88 meV per atom below the crystal."]}, "run_times": {"this_property": ["Our DFT code, r²SCAN single point with density of states (10 atoms, 396 k-points, 2,200-point k-mesh for the density of states): 43 s on 16 vCPUs (Intel Xeon)."]}}